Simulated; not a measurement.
{"subject": "Diffusion of one Sn adatom at an A step (with a square microfacet) of Re(0001)", "series": ["Adatoms at an A step (with a square microfacet) of Re(0001), in which the adatom changes", "Sn adatoms at an A step (with a square microfacet) of metals' close-packed faces, in which the substrate's metal changes"], "substrate": "The cell has Re₁₀₈ and one adatom, in 8.25 × 19.58 Å at 90°, and is 24.9 Å high. It was cut from the hcp crystal (a = 2.752 Å in r²SCAN+rVV10, and r²SCAN+rVV10's c/a of 1.618), with close-packed rows along x, and its lowest 54 atoms are held. The slab is the vicinal (1 0 -1 8) face, whose straight steps have no kinks and lie only four or five rows apart. The clean slab was relaxed in each semilocal method, also from one random shake, which found nothing lower by over 0.02 eV. No other reconstruction was tried, whatever the real face does.", "method": {"r²SCAN+rVV10": "Plane-wave PAW in the DFT code, with a cutoff of 450 eV (the middle of a smooth one), 4 × 2 k-points shifted off Γ, Gaussian smearing of 0.15 eV extrapolated to zero, and a dipole correction. Sites and saddles were run without spin, unless a test of each found a lower magnetic state. Each site and saddle is converged to 0.03 eV/Å on DFT's own forces, and each saddle's DFT curvature along its path is negative or nearly zero, unless a doubt says otherwise. Forces had an SCF tolerance of 1e-6 eV an atom, which is looser than the default. Each energy had the default, and the program's search for lower electronic states.", "PBEsol": "Converged in the same way at its own lattice constant (-0.0%), with a cutoff of 420 eV. Its points began at r²SCAN+rVV10's, and it had no search of its own for other sites or paths.", "RPBE": "Converged in the same way at its own lattice constant (+1.2%), with a cutoff of 420 eV. Its points began at r²SCAN+rVV10's, and it had no search of its own for other sites or paths.", "search": "The learned potential PET-MAD-S v1.6.0, corrected to this case's 45 r²SCAN+rVV10 points, proposed the structures. From 17 unlike places it found 5 sites and traced 4 paths between sites, and 2 exchanges with one surface atom, of which DFT followed the lowest if it came within about 0.6 eV of the hops. Every energy here is DFT's, but which sites a saddle joins, and the stability of each point in other directions, rest on that corrected potential.", "left_out": "The energies have no zero-point or thermal part, and no spin–orbit coupling. The cell is neutral, and the surface has no defects but those named."}, "known_errors": ["Against 5 measured barriers along steps, r²SCAN+rVV10's median error is 35% (0.27 eV), and against 10 measured Ehrlich–Schwoebel barriers it is 0.15 eV (120% of their mean size), with 0.68 eV the worst. PBEsol's are 39% and 136%, and RPBE's 30% and 98%. Always guessing the median measured value would err by 18% and 0.05 eV (44%), so both miss our marks. It was noticed afterwards that one measured descent probably counts from a trap at the step's brink. Counted so, r²SCAN+rVV10's median error falls to 0.10 eV (85%), which still misses. Real steps have kinks, at which descent can be easier. On flat faces, mostly of metals, r²SCAN+rVV10's barriers have a median error of 26% against 87 measurements, which misses our mark of 20%.", "Against 26 measured adsorption energies of metal atoms, nearly all on metals, r²SCAN+rVV10's median error is 26% (0.53 eV; always guessing the measured median gives 15%), and it binds too strongly in 21. That misses our mark of 10%.", "A harder search from other starts, begun on another potential, was made for 7 random cases of this sort (1 slower one had not ended, and may do worse). It changed none of 27 barriers by over 0.03 eV, and 1 more had a value in only one of the searches. Rearranged structures are only met by chance, and it met one over 0.1 eV below the usual search's lowest in none of those cases.", "In 4 random cases at steps, one more layer with a finer k-mesh and more vacuum changed barriers by a mean of 0.02 eV (4% of their mean size) and at most 0.05 eV, and adsorption energies by a mean of 0.01 eV (1% or less of their mean size) and at most 0.01 eV. It changed one case's Ehrlich–Schwoebel barriers by more, from +0.09 to -0.06 eV by a hop, and from -0.07 to -0.16 by exchange. Wider terraces weren't tried. "], "meanings": "An adsorption energy is from the clean slab and the free atom, and is negative where the atom binds. The terrace's hop runs along the step, between the first and second rows behind the edge's own. A barrier for descending counts from the lowest site at the brink, or from the terrace's if the brink has none. An Ehrlich–Schwoebel barrier is the descent's saddle less that of the terrace's hop. In an exchange the adatom takes the place of an atom of the edge, and pushes it out to the step's foot. Exchange on the terrace and along the foot isn't covered, though on some (100) faces it is the terrace's easier move.", "energies_eV": {"barrier for hopping along the step's foot": {"r²SCAN+rVV10": 0.613, "PBEsol": 0.58, "RPBE": 0.538}, "barrier for descending by a hop": {"r²SCAN+rVV10": 0.205, "PBEsol": 0.23, "RPBE": 0.152}, "Ehrlich–Schwoebel barrier, by a hop": {"r²SCAN+rVV10": 0.282, "PBEsol": 0.307, "RPBE": 0.23}, "barrier for descending by exchange": {"r²SCAN+rVV10": 0.53, "PBEsol": 0.614, "RPBE": 0.599}, "Ehrlich–Schwoebel barrier, by exchange": {"r²SCAN+rVV10": 0.607, "PBEsol": 0.692, "RPBE": 0.677}, "energy at the step's foot, from the terrace": {"r²SCAN+rVV10": -1.137, "PBEsol": -1.123, "RPBE": -0.931}, "adsorption energy at the step's foot": {"r²SCAN+rVV10": -5.471, "PBEsol": -5.536, "RPBE": -4.495}}, "agreement_between_methods": ["The barrier for hopping along the step's foot spans 0.075 eV among these 3 methods, or 13% of their mean size.", "The adsorption energy at the step's foot spans 1.041 eV among these 3 methods, or 20% of their mean size.", "Of descent by a hop and descent by exchange, descent by a hop is lower in r²SCAN+rVV10, PBEsol and RPBE.", "They agree on the sign of each energy that more than one of them gives."], "rates_per_second": {"about": "At 25, 100, 250 and 400 °C, for crossing one copy of that saddle from the site that its barrier counts from, by transition-state theory with no tunnelling or recrossing. Every method takes r²SCAN+rVV10's prefactors, which treat the adatom alone, on a held slab, as a quantum harmonic oscillator. The prefactors haven't been checked against measurements, and an error of 0.1 eV in a barrier changes a rate 49-fold at 25 °C and 5.6-fold at 400 °C.", "hopping on the terrace": {"prefactor": "1.1e12, 1.1e12, 1.1e12, 1.1e12 (from vibrations of 1.3, 1.8 and 4.4 THz at the site, and 2.2 and 4.4 THz across the saddle)", "note": "The barrier is under 3 kT from 25 °C in r²SCAN+rVV10, PBEsol and RPBE. The motion is then no longer by separate hops, and the rate is only a scale.", "r²SCAN+rVV10": "2.3e11, 3.1e11, 4.4e11, 5.4e11", "PBEsol": "3.2e11, 4.1e11, 5.4e11, 6.3e11", "RPBE": "3.2e11, 4.1e11, 5.4e11, 6.3e11", "fastest_over_slowest": "1.4, 1.3, 1.2, 1.2"}, "hopping along the step's foot": {"prefactor": "2.6e12, 2.6e12, 2.6e12, 2.6e12 (from vibrations of 2.5, 3.3 and 4.0 THz at the site, and 2.9 and 4.3 THz across the saddle)", "r²SCAN+rVV10": "1.1e2, 1.4e4, 3.3e6, 6.7e7", "PBEsol": "4.1e2, 3.9e4, 6.8e6, 1.2e8", "RPBE": "2.1e3, 1.4e5, 1.7e7, 2.5e8", "fastest_over_slowest": "19, 10, 5.3, 3.6"}, "descending by a hop": {"prefactor": "1.5e12, 1.5e12, 1.5e12, 1.5e12 (from vibrations of 1.8, 2.6 and 4.5 THz at the site, and 2.9 and 4.6 THz across the saddle)", "note": "The barrier is under 3 kT from 400 °C in RPBE. The motion is then no longer by separate hops, and the rate is only a scale.", "r²SCAN+rVV10": "5.1e8, 2.6e9, 1.6e10, 4.4e10", "PBEsol": "1.9e8, 1.2e9, 9.1e9, 2.8e10", "RPBE": "4.0e9, 1.3e10, 5.2e10, 1.1e11", "fastest_over_slowest": "21, 11, 5.6, 3.8"}, "descending by exchange": {"prefactor": "1.1e12, 1.1e12, 1.1e12, 1.1e12 (assumed to be that for hopping on the terrace, so these rates may be tenfold off or more)", "r²SCAN+rVV10": "1.2e3, 7.4e4, 8.4e6, 1.2e8", "PBEsol": "4.5e1, 5.5e3, 1.3e6, 2.7e7", "RPBE": "8.0e1, 8.7e3, 1.8e6, 3.5e7", "fastest_over_slowest": "26, 14, 6.4, 4.3"}}, "sites_and_saddles_in_r²SCAN+rVV10": {"terrace site": {"nearest_neighbours_A": "1 Re at 2.74, 2 Re at 2.80", "distance_beyond_the_edge's_row_A": -3.79, "height_over_the_edge's_row_A": 2.39, "most_displaced_atom_of_the_slab": "Re, by 0.09 Å", "adatom's_Bader_charge_e": 0.24, "adatom's_Hirshfeld_moment_muB": 0.0, "change_in_the_work_function_eV": -0.08, "atoms_around_the_adatom_A": "Sn 0.00 0.00 0.00; Re 0.00 1.99 -1.88; Re 1.41 -0.43 -2.39; Re -1.41 -0.43 -2.39; Re 2.74 1.92 -1.96; Re -2.75 1.92 -1.96; Re 0.00 -2.69 -3.03"}, "saddle on the terrace": {"energy_over_the_terrace_site_eV": 0.04, "nearest_neighbours_A": "1 Re at 2.72, 1 Re at 2.73, 1 Re at 2.99", "distance_beyond_the_edge's_row_A": -3.25, "height_over_the_edge's_row_A": 2.38, "most_displaced_atom_of_the_slab": "Re, by 0.10 Å", "adatom's_Bader_charge_e": 0.22, "adatom's_Hirshfeld_moment_muB": 0.0, "change_in_the_work_function_eV": -0.05, "adatom's_rough_share_of_the_motion_along_the_path": 0.95, "atoms_around_the_adatom_A": "Sn 0.00 0.00 0.00; Re -1.12 1.47 -2.00; Re 0.34 -0.98 -2.52; Re 1.71 1.40 -2.01; Re -2.42 -0.90 -2.53; Re 0.30 3.70 -1.57; Re 3.07 -0.90 -2.55"}, "site at the brink": {"energy_over_the_terrace_site_eV": 0.117, "nearest_neighbours_A": "2 Re at 2.71, 1 Re at 2.82", "distance_beyond_the_edge's_row_A": -0.51, "height_over_the_edge's_row_A": 2.2, "most_displaced_atom_of_the_slab": "Re, by 0.17 Å", "adatom's_Bader_charge_e": 0.13, "adatom's_Hirshfeld_moment_muB": 0.0, "change_in_the_work_function_eV": 0.04, "atoms_around_the_adatom_A": "Sn 0.00 0.00 0.00; Re 1.54 1.00 -2.00; Re -1.54 1.00 -2.00; Re 0.00 -1.38 -2.46; Re -2.73 -1.29 -2.49; Re 2.74 -1.29 -2.49; Re 0.00 0.68 -4.10"}, "saddle of the descent by a hop": {"energy_over_the_terrace_site_eV": 0.322, "nearest_neighbours_A": "2 Re at 2.66", "distance_beyond_the_edge's_row_A": 0.7, "height_over_the_edge's_row_A": 2.11, "most_displaced_atom_of_the_slab": "Re, by 0.18 Å", "adatom's_Bader_charge_e": 0.17, "adatom's_Hirshfeld_moment_muB": 0.0, "change_in_the_work_function_eV": 0.01, "adatom's_rough_share_of_the_motion_along_the_path": 0.97, "atoms_around_the_adatom_A": "Sn 0.00 0.00 0.00; Re 1.52 -0.29 -2.16; Re -1.52 -0.28 -2.16; Re 0.00 -2.50 -2.64; Re 0.00 -0.50 -4.34; Re -1.37 1.86 -3.79; Re 1.38 1.86 -3.79"}, "saddle of the descent by exchange": {"energy_over_the_terrace_site_eV": 0.647, "nearest_neighbours_A": "2 Re at 2.73, 1 Re at 2.87, 1 Re at 2.88", "distance_beyond_the_edge's_row_A": -0.43, "height_over_the_edge's_row_A": 1.53, "most_displaced_atom_of_the_slab": "Re, by 1.64 Å, with its neighbours 2 Re at 2.41, 1 Re at 2.56, 1 Re at 2.63, 1 Sn at 2.73 Å", "adatom's_Bader_charge_e": 0.03, "adatom's_Hirshfeld_moment_muB": 0.0, "change_in_the_work_function_eV": 0.04, "adatom's_rough_share_of_the_motion_along_the_path": 0.22, "atoms_around_the_adatom_A": "Sn 0.00 0.00 0.00; Re -1.35 1.97 -1.31; Re 1.16 -1.68 -1.82; Re -1.63 -1.55 -1.78; Re 2.41 0.73 -1.41; Re -3.28 0.52 -1.28; Re 1.10 0.43 -3.53; Re -1.65 0.49 -3.47"}, "site at the step's foot": {"energy_over_the_terrace_site_eV": -1.137, "nearest_neighbours_A": "2 Re at 2.85, 1 Re at 2.86, 1 Re at 2.88, 1 Re at 2.89", "distance_beyond_the_edge's_row_A": 2.45, "height_over_the_edge's_row_A": 0.33, "most_displaced_atom_of_the_slab": "Re, by 0.10 Å", "adatom's_Bader_charge_e": 0.14, "adatom's_Hirshfeld_moment_muB": 0.0, "change_in_the_work_function_eV": 0.05, "atoms_around_the_adatom_A": "Sn 0.00 0.00 0.00; Re 1.42 -2.31 -0.86; Re -1.42 -2.31 -0.86; Re 0.00 2.06 -1.98; Re 1.46 -0.24 -2.48; Re -1.46 -0.24 -2.47; Re 0.00 -2.61 -3.04; Re 2.76 2.08 -2.07; Re -2.76 2.08 -2.07"}, "saddle along the step's foot": {"energy_over_the_terrace_site_eV": -0.524, "nearest_neighbours_A": "1 Re at 2.72, 1 Re at 2.80, 2 Re at 3.00", "distance_beyond_the_edge's_row_A": 2.75, "height_over_the_edge's_row_A": 0.27, "most_displaced_atom_of_the_slab": "Re, by 0.22 Å", "adatom's_Bader_charge_e": 0.22, "adatom's_Hirshfeld_moment_muB": 0.0, "change_in_the_work_function_eV": 0.02, "adatom's_rough_share_of_the_motion_along_the_path": 0.95, "atoms_around_the_adatom_A": "Sn 0.00 0.00 0.00; Re 0.00 -0.59 -2.65; Re 0.00 -2.68 -0.80; Re 1.38 1.75 -2.01; Re -1.38 1.75 -2.01; Re -2.77 -0.55 -2.43; Re 2.77 -0.55 -2.43; Re 2.75 -2.59 -0.88; Re -2.75 -2.59 -0.88"}}, "clean_surface": {"work_function_eV": {"r²SCAN+rVV10": 4.76, "PBEsol": 4.76, "RPBE": 4.5}}, "free_atom": {"moment_muB": {"r²SCAN+rVV10": 2.0, "PBEsol": 2.0, "RPBE": 2.0}, "has_fractional_occupations_in": ["PBEsol"]}, "run_times": ["r²SCAN+rVV10 relaxation of a bulk metal in the DFT code (2 atoms): 15 s on 8 vCPUs (AMD EPYC).", "r²SCAN+rVV10 relaxation of a clean slab (108 atoms): 1,430 s on 16 vCPUs (Intel Xeon).", "search for sites and paths on the learned potential PET-MAD-S v1.6.0 (109 atoms): 338 s on 8 vCPUs (Intel Xeon).", "r²SCAN+rVV10 single points that steer the search in the DFT code, 5 runs (109 atoms): 11 to 26 s each on one H100.", "search for sites and paths on the learned potential PET-MAD-S v1.6.0, corrected to the DFT points so far, 4 runs (109 atoms): 424 to 570 s each on 8 vCPUs (AMD EPYC, Intel Xeon).", "r²SCAN+rVV10 points that settle a minimum, and its search for lower states, in the DFT code, 4 runs (109 atoms): 60 to 81 s each on one H100.", "r²SCAN+rVV10 points that settle a saddle, and its search for lower states, in the DFT code, 4 runs (109 atoms): 77 to 87 s each on one H100.", "r²SCAN+rVV10 single point of a clean slab, with the search for lower states, in the DFT code (108 atoms): 2,062 s on 16 vCPUs (Intel Xeon).", "r²SCAN+rVV10 states of a free atom in the DFT code (1 atoms): 148 s on 8 vCPUs (AMD EPYC).", "r²SCAN+rVV10 single points for the adatom's vibrations in the DFT code, 6 runs (109 atoms): 28 to 55 s each on one H100.", "PBEsol relaxation of a bulk metal in the DFT code (2 atoms): 9 s on 8 vCPUs (AMD EPYC).", "PBEsol relaxation of a clean slab, 2 runs (108 atoms): 100 to 880 s each on 16 vCPUs (Intel Xeon 6975P-C).", "PBEsol single point of a clean slab, with the search for lower states, in the DFT code (108 atoms): 758 s on 16 vCPUs (Intel Xeon).", "PBEsol states of a free atom in the DFT code (1 atoms): 70 s on 8 vCPUs (AMD EPYC).", "PBEsol points that settle a minimum, and its search for lower states, in the DFT code, 3 runs (109 atoms): 37 to 52 s each on one H100.", "PBEsol points that settle a saddle, and its search for lower states, in the DFT code, 4 runs (109 atoms): 41 to 79 s each on one H100.", "RPBE relaxation of a bulk metal in the DFT code (2 atoms): 8 s on 8 vCPUs (AMD EPYC).", "RPBE relaxation of a clean slab, 2 runs (108 atoms): 94 to 1,008 s each on 16 vCPUs (Intel Xeon, Intel Xeon 6975P-C).", "RPBE single point of a clean slab, with the search for lower states, in the DFT code (108 atoms): 627 s on 16 vCPUs (Intel Xeon).", "RPBE states of a free atom in the DFT code (1 atoms): 39 s on 8 vCPUs (AMD EPYC).", "RPBE points that settle a minimum, and its search for lower states, in the DFT code, 3 runs (109 atoms): 60 to 63 s each on one H100.", "RPBE points that settle a saddle, and its search for lower states, in the DFT code, 4 runs (109 atoms): 49 to 74 s each on one H100."]}